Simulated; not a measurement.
{"formula": "Ti2CoIrAs2", "space_group": "Pm", "property": "band gap", "method": {"name": "HSE06, without phonons or spin–orbit coupling, but for the values that name the coupling", "program": "dft", "known_error": "In our tests on eight compounds of Cr, Fe, Co or Ni without moments, HSE06's gap was always wider than the measured one, by 0.5 to 2.3 eV, about as much as it lay above plain r²SCAN's."}, "notes": ["In our tests on eight semiconductors of Ru or Ir, HSE06's gaps were 0.3 eV wider than measured on average, and r²SCAN's were the nearer in six.", "The change that spin–orbit coupling makes to the gap is from HSE06 made self-consistent with it.", "Coordinates of k are in the reciprocal axes of the conventional cell.", "The remaining notes are on the crystal's structure and ground state.", "r²SCAN puts the magnetic metals Cr, Fe and Co too low in energy beside many of their compounds, so one that has been made can seem unstable, most of all where that element is among its competing phases."], "structure": {"cell": {"a": 7.049, "b": 4.049, "c": 13.471, "beta": 99.66}, "sites": [["Ti", "1a", 0, 0, 0], ["Ti", "1a", 0.239, 0, 0.7489], ["Ti", "1a", 0.4857, 0, 0.4844], ["Ti", "1a", 0.7521, 0, 0.2481], ["Ti", "1b", 0.2323, 0.5, 0.246], ["Ti", "1b", 0.4768, 0.5, 0.9924], ["Ti", "1b", 0.7375, 0.5, 0.7439], ["Ti", "1b", 0.9874, 0.5, 0.4849], ["Co", "1a", 0.055, 0, 0.1846], ["Co", "1a", 0.2987, 0, 0.933], ["Co", "1a", 0.8031, 0, 0.4278], ["Co", "1b", 0.2996, 0.5, 0.4262], ["Ir", "1a", 0.5478, 0, 0.6773], ["Ir", "1b", 0.0504, 0.5, 0.6788], ["Ir", "1b", 0.5524, 0.5, 0.1828], ["Ir", "1b", 0.8018, 0.5, 0.9345], ["As", "1a", 0.1161, 0, 0.3677], ["As", "1a", 0.3539, 0, 0.1174], ["As", "1a", 0.6017, 0, 0.8708], ["As", "1a", 0.8599, 0, 0.6076], ["As", "1b", 0.1223, 0.5, 0.8724], ["As", "1b", 0.3583, 0.5, 0.6068], ["As", "1b", 0.6168, 0.5, 0.373], ["As", "1b", 0.8775, 0.5, 0.1253]], "relaxed_in": "r²SCAN", "starting_structure": "a calculated one from the Open Quantum Materials Database"}, "values": {"band_gap_eV": 1.39, "gap_type": "indirect", "valence_top_at": "Γ", "conduction_bottom_at": "zone-boundary point k = (0.5, 0.5, 0)", "least_direct_gap_eV": 1.63, "least_direct_gap_at": "Γ", "band_gap_with_spin_orbit_eV": 1.31, "least_direct_gap_with_spin_orbit_eV": 1.54}, "ground_state": {"method": "r²SCAN", "program": "dft", "energy_above_hull_meV_per_atom": 27, "band_gap_eV": 1.06, "band_gap_with_spin_orbit_eV": 0.96, "magnetic_order": "none"}, "run_times": {"this_property": ["HSE06 single point with band energies (24 atoms, 40 k-points, bands at 4 k-points): 61 s on 32 vCPUs (Intel Xeon).", "HSE06 single point with band energies (24 atoms, 8 k-points, bands at 1 k-point): 25 s on 16 vCPUs (AMD EPYC).", "HSE06+SOC single point with band energies (24 atoms, 8 k-points, bands at 1 k-point): 2.2 min on 32 vCPUs (AMD EPYC).", "Together these used 1.9 vCPU-hours."]}}